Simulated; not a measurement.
{"formula": "Na3Y(BO3)2", "space_group": "P2_1/c", "property": "elastic stiffness", "method": {"name": "r²SCAN, from the stresses under strains of about 1% with the atoms relaxed, at 0 K", "program": "dft", "known_error": "In our tests of r²SCAN on semiconductors and insulators without moments, the bulk modulus was typically 6% from the measured one (167 crystals), and the shear modulus 4%, mostly too high (57)."}, "notes": ["The constants are the independent ones, in Voigt's notation, with x along a and y in the plane of a and b.", "The first three moduli are a polycrystal's, as Hill's means of Reuss's and Voigt's bounds, and they give the sound speeds and the Debye temperature. The hydrostatic bulk modulus is a single crystal's, in the limit of zero pressure. The minimum conductivity is Cahill's estimate of what vibrations alone would carry in the same solid fully disordered, at high temperature, and isn't the crystal's.", "An elastically stable crystal can still have unstable vibrations.", "The remaining notes are on the crystal's structure and ground state.", "The gap in r²SCAN is typically 20 to 30% too narrow, by our tests."], "caution": "Some of these results are doubtful; see the notes after them.", "structure": {"cell": {"a": 6.47, "b": 8.485, "c": 11.991, "beta": 118.19}, "sites": [["Na", "4e", 0.0595, 0.203, 0.0699], ["Na", "4e", 0.3297, 0.5559, 0.1134], ["Na", "4e", 0.3987, 0.7001, 0.383], ["Y", "4e", 0.0958, 0.1274, 0.8279], ["B", "4e", 0.1703, 0.0574, 0.3797], ["B", "4e", 0.3626, 0.5882, 0.6241], ["O", "4e", 0.0789, 0.1159, 0.2561], ["O", "4e", 0.1426, 0.5999, 0.8936], ["O", "4e", 0.2358, 0.6914, 0.6577], ["O", "4e", 0.2529, 0.5082, 0.5102], ["O", "4e", 0.2697, 0.1637, 0.4768], ["O", "4e", 0.401, 0.064, 0.7972]], "relaxed_in": "r²SCAN", "starting_structure": "a measured one from the Crystallography Open Database"}, "values": {"bulk_modulus_GPa": 62.3, "shear_modulus_GPa": 26.4, "young_modulus_GPa": 69.3, "poisson_ratio": 0.31, "elastically_stable": true, "elastic_constants_GPa": {"C11": 87.0, "C12": 31.6, "C13": 40.5, "C22": 140, "C23": 37.3, "C33": 128, "C44": 35.3, "C55": 23.5, "C66": 14.6, "C15": 13.6, "C25": -5.4, "C35": -11.1, "C46": -8.8}, "density_g_per_cm3": 3.15, "hydrostatic_bulk_modulus_GPa": 60.8, "bulk_modulus_bounds_GPa": [60.8, 63.7], "shear_modulus_bounds_GPa": [21.7, 31.0], "universal_anisotropy_index": 2.2, "bulk_over_shear_modulus": 2.36, "young_moduli_along_x_y_z_GPa": [57.6, 122, 92.9], "linear_compressibilities_along_x_y_z_per_TPa": [8.64, 4.12, 3.69], "longitudinal_sound_speed_km_per_s": 5.56, "transverse_sound_speed_km_per_s": 2.89, "mean_sound_speed_km_per_s": 3.24, "debye_temperature_K": 420, "minimum_lattice_thermal_conductivity_W_per_m_K": 1.2}, "ground_state": {"method": "r²SCAN", "program": "dft", "energy_above_hull_meV_per_atom": 0, "magnetic_order": "none"}, "notes_on_the_results": {"notes": ["The crystal is so anisotropic that its polycrystal's shear modulus, and what follows from that, is only a rough guide."]}, "run_times": {"this_property": ["r²SCAN relaxation in a fixed cell for the elastic constants, 9 runs (48 atoms, 36 k-points): from 21 s (5 steps) to 38 s (3 steps) on 16 vCPUs, summing to 4.4 min."]}}